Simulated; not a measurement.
{"formula": "MgPt", "space_group": "Pm-3m", "property": "relaxed structure and formation energy", "method": {"name": "r²SCAN", "program": "our DFT code", "known_error": "On alloys and other crystals with few anions or none in our tests, it missed measured formation enthalpies by 0.05 eV per atom and volumes by 1.5% on average. Its competing phases and elements may have used any of our builds. Put on one zero, their energies agreed within 0.13 meV per atom in nine of ten, but about one magnetic run in fifty ended in another state."}, "notes": ["A learned potential took the relaxation's first steps, and DFT finished it. No distortion of lower symmetry was looked for, except any that an order of spins or orbitals brings, so the crystal may be unstable against one.", "The values with spin–orbit coupling rest on a further run, with no atom moved. All the others leave it out. In our tests on six compounds, our DFT code and VASP differed by 0.01 eV per atom on average in the coupling's effect on the formation energy.", "The hull is built from a list of measured and predicted phases of these elements, in the same method. Most of those were relaxed by a learned potential and then loosely by DFT, which in a few left the potential's cell as it was.", "In our tests the cohesive energies of 22 transition metals missed by 0.4 eV per atom on average, and a compound carries its elements' errors in proportion.", "The states at the Fermi level are averaged over about 0.1 eV.", "The formation energy is relative to hcp Mg and fcc Pt."], "values": {"formation_energy_eV_per_atom": -0.881, "energy_above_hull_meV_per_atom": 31, "cohesive_energy_eV_per_atom": 4.58, "band_gap_eV": 0.0, "states_at_fermi_level_per_eV_per_atom": 0.45, "unenhanced_sommerfeld_coefficient_mJ_per_K2_per_mol_of_atoms": 1.07, "density_g_per_cm3": 11.81, "volume_Å3_per_atom": 15.43, "magnetic_order": "none", "formation_energy_with_spin_orbit_eV_per_atom": -0.84, "band_gap_with_spin_orbit_eV": 0.0, "states_at_fermi_level_with_spin_orbit_per_eV_per_atom": 0.47, "dimensions_of_bonding": 3, "is_polar": false, "nearest_neighbours_Å": {"Mg–Pt": 2.72}, "neighbours": {"Mg": "8 Pt at 2.72 Å and 6 Mg at 3.14 Å", "Pt": "8 Mg at 2.72 Å and 6 Pt at 3.14 Å"}, "lowest_mixture_of_other_formulas": [{"formula": "Mg6Pt5", "space_group": "Cmmm", "share_of_atoms": 0.733, "formation_energy_eV_per_atom": -0.83, "structure_is_from": "Alexandria"}, {"formula": "Mg3Pt5", "space_group": "Cmmm", "share_of_atoms": 0.267, "formation_energy_eV_per_atom": -0.768, "structure_is_from": "Alexandria"}], "energy_above_that_mixture_meV_per_atom": -68}, "measured": ["Measured on MgPt (P213): formation enthalpy -157 kJ/mol (give or take 0.022, at 298 K, by solution calorimetry)."], "structure": {"cell": {"a": 3.137}, "sites": [["Mg", "1a", 0, 0, 0], ["Pt", "1b", 0.5, 0.5, 0.5]], "relaxed_in": "r²SCAN", "before_relaxation": {"source": "a calculated one from the Open Quantum Materials Database", "space_group": "Pm-3m", "cell": {"a": 3.156}, "sites": [["Mg", "1a", 0, 0, 0], ["Pt", "1b", 0.5, 0.5, 0.5]]}}, "notes_on_the_results": {"notes": ["The crystal lies 31 meV per atom above another structure of this formula, one built by analogy with a form of PtZn, in space group P4/mmm. That structure has a formation energy of −0.912 eV per atom and 15.5 Å³ per atom, and is listed with 2 atoms in its primitive cell. On its own mesh of k-points, that structure's gap is zero in r²SCAN.", "The relaxed crystal is itself among the listed phases, one built by analogy with a form of MgPd.", "No lower state came from starting with parallel spins. The first, coarse run had moments, which died in the relaxation."]}, "run_times": {"relaxation_and_ground_state": ["The learned potential PET-MAD, first guess at the structure, which DFT may not use (2 atoms): 39 s on 4 vCPUs (AMD EPYC).", "Our DFT code, r²SCAN single point, 4 runs (2 atoms): from 5 s (250 k-points, spin-polarised) to 6 s (2,048 k-points, spin-polarised, light settings) on 4 vCPUs (Intel Xeon), summing to 22 s.", "Our DFT code, r²SCAN relaxation, 3 runs (2 atoms): from 11 s (2,916 k-points, spin-polarised, 4 steps) to 13 s (6,912 k-points, 5 steps) on 4 vCPUs (Intel Xeon), summing to 35 s.", "Our DFT code, r²SCAN single point with band energies (2 atoms, 1,372 k-points, bands at 231 k-points): 7 s on 4 vCPUs (Intel Xeon).", "Our DFT code, r²SCAN single point with density of states (2 atoms, 4,394 k-points): 9 s on 4 vCPUs (Intel Xeon).", "Our DFT code, r²SCAN+SOC single point with density of states (2 atoms, 4,394 k-points): 16 s on 4 vCPUs (Intel Xeon).", "Together these used 8.5 vCPU-minutes."]}}